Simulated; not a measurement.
{"formula": "CaSb2O6", "space_group": "P-31m", "property": "surface energy and band edges", "of": {"face": "(1 0 -1 0)", "termination": "half a plane of CaO2, with Sb at 1.52 Å beneath it as cut"}, "method": {"name": "r²SCAN on a slab, with HSE06 for the band edges that are marked so", "program": "dft", "known_error": "In our tests on ten faces, ionisation energies were on average 0.4 eV off in HSE06 and 0.8 in r²SCAN, and up to 1.1 and 1.7 too low (MgO), and seven faces' affinities 0.3 and 0.4 eV off on average, and up to 0.9 and 1.2; the surface energy is untested."}, "notes": ["The band edges are the crystal's own, and leave out the face's states in the gap.", "The cut leaves half of one plane on each side, and a face that ends in a whole plane can have very different values.", "The cut breaks 7.6 Ca–O (2.40 Å) and 7.6 Sb–O (1.99 Å) bonds per nm², for the two new faces together.", "The slab is bare and stoichiometric. A learned potential (PET-OMat) chose its cut and starting positions, from which r²SCAN relaxed it, with its middle held. A reconstruction may have been missed.", "The values leave out spin–orbit coupling.", "The remaining notes are on the crystal's structure and ground state.", "The gap in r²SCAN is typically 20 to 30% too narrow, by our tests."], "structure": {"cell": {"a": 5.257, "c": 5.032}, "sites": [["Ca", "1a", 0, 0, 0], ["Sb", "2d", "1/3", "2/3", 0.5], ["O", "6k", 0.3682, 0, 0.2832]], "relaxed_in": "r²SCAN", "starting_structure": "a measured one from the Crystallography Open Database", "slab": {"atoms": 90, "thickness_A": 22.8, "surface_cell": {"a": 5.03, "b": 10.51, "gamma": 90.0}}}, "values": {"surface_energy_J_per_m2": 1.49, "ionisation_energy_eV": 7.59, "electron_affinity_eV": 3.93, "ionisation_energy_hse06_eV": 8.45, "electron_affinity_hse06_eV": 3.67, "gap_at_face_eV": 2.92, "filled_surface_states_above_valence_top_eV": 0.53, "empty_surface_states_below_conduction_bottom_eV": 0.22, "tensile_surface_stress_averaged_over_directions_N_per_m": 0.2, "outer_atoms_move_out_from_slab_middle_A": {"Ca": -0.38, "O": -0.05}}, "ground_state": {"method": "r²SCAN", "program": "dft", "energy_above_hull_meV_per_atom": 0, "magnetic_order": "none"}, "run_times": {"this_property": ["The learned potential PET-OMat, first guess at the structure, which DFT may not use (9 atoms): 9 s on 4 vCPUs (AMD EPYC).", "The learned potential PET-OMat, screening and relaxations of candidate slabs, 3 runs (at most 128 atoms): from 71 s (1 face) to 5.3 min (12 faces) on 16 vCPUs, summing to 7.8 min.", "r²SCAN relaxation in a fixed cell, 6 runs (cell with vacuum): from 20 s (54 atoms, 8 k-points, 5 steps) to 54 s (90 atoms, 8 k-points, 5 steps) on 16 vCPUs (AMD EPYC), summing to 3.1 min.", "r²SCAN single point (54 atoms, 12 k-points, cell with vacuum): 3 s on one H100 GPU.", "r²SCAN single point, 8 runs: from 4 s (18 atoms, 60 k-points) to 43 s (90 atoms, 8 k-points, cell with vacuum) on 16 vCPUs, summing to 2.6 min.", "r²SCAN single point, 3 runs: from 5 s (9 atoms, 96 k-points) to 30 s (36 atoms, 6 k-points, cell with vacuum) on 4 vCPUs (AMD EPYC), summing to 51 s.", "r²SCAN single point with band energies, 3 runs (cell with vacuum): from 46 s (54 atoms, 12 k-points, bands at 29 k-points) to 1.8 min (90 atoms, 8 k-points, bands at 22 k-points) on 16 vCPUs (AMD EPYC), summing to 3.6 min.", "r²SCAN single point with band energies (9 atoms, 4×4×4 k-mesh, bands at 1 k-point): 7 s on 4 vCPUs (AMD EPYC).", "HSE06 single point with band energies (9 atoms, 4×4×4 k-mesh, bands at 2 k-points): 8 s on 16 vCPUs (AMD EPYC 9R45).", "HSE06 single point, 3 runs (6 k-points, cell with vacuum): from 4.7 min (36 atoms) to 13 min (54 atoms) on 16 vCPUs (AMD EPYC), summing to 29 min.", "Together these used 12 vCPU-hours and 3 s of an H100.", "These runs were for 3 cuts of its faces together."]}}